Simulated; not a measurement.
{"molecule": "CoCp(PMe3)", "what": "How (cyclopentadienyl)(trimethylphosphine)cobalt ionises, takes up an electron and breaks into ions, in the gas", "formula": "C8H14CoP", "ligands": {"Cp": "cyclopentadienyl", "PMe3": "trimethylphosphine"}, "about": "Each species is calculated as one molecule in vacuum, in its lowest form found. Molecules are chosen to fill series, and some have never been made.", "series": ["The ions of MCp(PMe3), in the gas", "The ions of CoCpL (L neutral), in the gas", "Ions by the loss of Cp from MCp(PMe3), in the gas", "Ions by the loss of Cp from CoCpL (L neutral), in the gas", "Ions by the loss of PMe3 from MCp(PMe3), in the gas", "Ions by the loss of L from CoCpL (L neutral), in the gas"], "method": {"program": "PySCF 2.15.1, with density fitting. Our own code converges most of its orbitals, by direct minimisation, moves the atoms, and does some of its sums in a faster order.", "structures": "Relaxed in ωB97X-D3(BJ) and def2-TZVP (def2-SVP on C and H past 12 atoms), with core potentials beyond Kr, and with diffuse s and p functions for an anion. Differences of its forces gave the harmonic vibrations. Hirshfeld's charges and spins rest on spherical, spin-restricted Hartree–Fock atoms in their ground configurations, with fractional fillings.", "search": "A neutral's shapes, conformers and spins were searched with the learned potential OrbMol-v2, and then with DFT. Each ion was relaxed in its likely spins, first in def2-SVP, from the neutral's structure, from forms that the potential proposed and, with up to 8 atoms, from stretched and bent ones. It's the lowest form that any start reached, even if its bonds changed. Other isomers weren't searched for, and may lie lower. A second search for Co(PMe3)⁻ started with a neutral ligand pulled off.", "energies": "Differences of single points on those structures, with all electrons and scalar relativity (X2C), in x2c-TZVPPall with diffuse s, p and d functions (on H, x2c-TZVPall with a diffuse s). Each electronic state is the lowest found in ωB97X-D3(BJ), and the other methods start from it. Open shells are unrestricted, and so is a singlet where that was found to lower it. The main method is ωB97M-V, whose VV10 term is added after convergence, and B2GP-PLYP is a double hybrid. Each species has the spin that is lowest in ωB97M-V, unless all three other functionals put another lower. PBE0, and r²SCAN more so, tend to spread a hole or an extra electron too widely, which makes such ions too stable. An anion counts only if it holds its electron, in ωB97M-V and at its own structure, since the energy of one that doesn't depends on the basis.", "shared_terms": "Every method's value includes the same spin–orbit shift, from two-component X2C with Boettger's screening, in a split-valence basis, with 30% exact and 70% non-collinear Slater exchange, whose spin part is scaled where a transition metal's spin would otherwise change. In tests that scaling itself lowered a state by up to 0.14 eV (2% of an ionisation energy), and which states had it isn't recorded. The shift can also miss much of a degenerate level's lowering, which matters most in small radicals of heavy metals. Adiabatic values and thresholds are for 0 K, with the same unscaled zero-point energies. Vertical ones have none. An affinity is positive where the anion lies below the neutral.", "neutrals_whose_search_was_refined_in_PBE0-D3(BJ)_in_dft": ["CoCp(PMe3)", "Cp", "CoCp", "PMe3"]}, "checks_against_measurements": ["On 24 measured vertical ionisation energies of transition metals' compounds (d⁰ and d¹⁰ halides and oxides, metallocenes and two carbonyls), ωB97M-V is off by a mean of 0.22 eV (2.3%), which passes the limit of 5% that was set beforehand, as do its trends. It had no case like this one, so this counts as unchecked.", "On 23 measured adiabatic ionisation energies of transition metals' compounds (small oxides, carbonyls, Cp compounds and three monofluorides), ωB97M-V is off by a mean of 0.22 eV (2.9%), which passes the limit of 5% that was set beforehand, as do its trends. It had no case like this one, so this counts as unchecked.", "On 36 measured adiabatic electron affinities of transition metals' compounds (mostly oxides and carbonyls, with only two halides), ωB97M-V is off by a mean of 0.20 eV (9.8%), which passes the limit of 12% that was set beforehand, as do its trends. It had no case like this one, so this counts as unchecked.", "On 14 measured vertical detachment energies (two thirds of them of metal halides' closed-shell anions), ωB97M-V is off by a mean of 0.13 eV (2.7%), but that is too few to judge. It gave no value for 1 more. Its mean signed error is -2.0%, and its largest is 0.22 eV. Its differences between related molecules are 17% off, and 5 of the 5 that are clearly not zero have the right sign. The other methods' mean errors are PBE0-D3(BJ) 11.1% on 14, r²SCAN-D4 15.0% on 14, B2GP-PLYP-D3(BJ) 5.4% on 14, CCSD(T) 1.2% on 14.", "On 16 measured thresholds of dissociative ionisation (of halomethanes, three hydrides and three carbonyls), ωB97M-V is off by a mean of 0.25 eV (2.1%), which passes the limit of 3% that was set beforehand, as do its trends. It had no case like this one, so this counts as unchecked.", "Vertical affinities and the other thresholds have no check of their own."], "check_of_the_search": "120 of these molecules, of up to 25 atoms, were drawn at random and calculated again from other starts, with twice the search. Of 63 main-group ones, 59 kept their ionisation energies and adiabatic affinity within 0.05 eV (about 0.5% of an ionisation energy), and in 1 a value changed by over 0.2 eV or only one search found the ion. Of 57 with a transition metal, 54 kept their ionisation energies and adiabatic affinity within 0.05 eV (about 0.5% of an ionisation energy), and in none a value changed by over 0.2 eV or only one search found the ion.", "check_in_a_second_code": "Psi4 1.11 repeated ωB97M-V's single points for 56 small molecules drawn at random, from its own first guess and with no search for the electronic state. Of 99 adiabatic ionisation energies and affinities, 88 agree within 0.02 eV (about 0.2% of an ionisation energy, or 1% of an affinity), and 9 differ by over 0.1 eV. In 8 of those Psi4's total energies are the higher, as they would be if it stopped in a higher state. The median difference is 0.3 meV. ", "doubts": ["Some of these results are doubtful; see the notes after them."], "ionisation": {"vertical_ionisation_energy": {"eV": {"ωB97M-V": 5.99, "PBE0-D3(BJ)": 5.88, "r²SCAN-D4": 6.09, "B2GP-PLYP-D3(BJ)": 6.44}, "agreement": "They agree on its sign, and span 0.56 eV (9% of ωB97M-V's).", "of_which_eV": {"spin–orbit": 0.0}}, "adiabatic_ionisation_energy": {"eV": {"ωB97M-V": 5.8, "PBE0-D3(BJ)": 5.71, "r²SCAN-D4": 5.95, "B2GP-PLYP-D3(BJ)": 6.26}, "agreement": "They agree on its sign, and span 0.55 eV (9% of ωB97M-V's).", "of_which_eV": {"zero-point": 0.03, "spin–orbit": 0.0}}, "the_ion's_relaxation_from_the_neutral's_structure_in_ωB97M-V_eV": -0.22, "the_orbital_that_is_emptied_in_ωB97M-V": {"percent_on": {"Co 3d": 93, "C 2p": 5}, "rms_radius_Å": 0.9, "without_that_electron_it_is_a": "quartet"}}, "attachment": {"adiabatic_electron_affinity": {"eV": {"ωB97M-V": -0.24, "PBE0-D3(BJ)": -0.25, "r²SCAN-D4": 0.15, "B2GP-PLYP-D3(BJ)": -0.6}, "agreement": "They disagree on its sign, and span 0.75 eV (312% of ωB97M-V's).", "of_which_eV": {"zero-point": 0.09, "spin–orbit": 0.0}}, "anion's_vertical_detachment_energy": {"eV": {"ωB97M-V": 0.11, "PBE0-D3(BJ)": 0.09, "r²SCAN-D4": 0.42, "B2GP-PLYP-D3(BJ)": -0.29}, "agreement": "They disagree on its sign, and span 0.71 eV (645% of ωB97M-V's).", "of_which_eV": {"spin–orbit": 0.0}}, "the_extra_electron's_orbital_in_the_relaxed_anion_in_ωB97M-V": {"percent_on": {"Co 3d": 59, "Co 4s": 16, "C 2p": 8, "P 3p": 6, "beyond the free atoms' filled and partly filled shells": 9}, "rms_radius_Å": 1.7, "without_that_electron_it_is_a": "triplet"}, "notes": ["At the neutral's structure, CoCp(PMe3)⁻ isn't bound in these calculations, so no vertical affinity is given.", "In ωB97M-V the anion lies above the neutral and a free electron, so it's at best metastable.", "With its dipole of 4.2 D in ωB97M-V, the neutral may hold an electron very weakly at its own structure, farther out than these bases reach."]}, "breaking": {"a_threshold_is": "The least energy that an electron has to bring, for two parts at rest in their lowest forms. An ion can appear later than that, since no barrier or rate of breaking is calculated, and attachment happens only at the molecule's resonances, which aren't calculated either. A negative threshold means that the step gives out energy. To break a bond into neutrals or an ion pair, an electron usually has to excite the molecule first, which can take several eV more than the energy given. Only the breaks that are listed were calculated, and another, such as one within a ligand or the loss of H2 or HX, may need less.", "breaks": [{"parts": [{"species": "Co(PMe3)", "name": "(trimethylphosphine)cobalt", "spins": {"Co(PMe3)": "doublet", "Co(PMe3)⁺": "triplet", "Co(PMe3)⁻": "triplet"}, "in_ωB97M-V_eV": {"adiabatic ionisation energy": 5.15, "adiabatic electron affinity, to Co(PMe3)⁻ (as loosely held pieces)": 0.24}, "notes": ["Co(PMe3)⁻ has 1 stretched or broken Co–P bond (4.83 Å). Without the long bond, its pieces are Co (Hirshfeld charge -0.82) and C3H9P (Hirshfeld charge -0.18)."]}, {"species": "Cp", "name": "cyclopentadienyl radical", "spins": {"Cp": "doublet", "Cp⁺": "triplet", "Cp⁻": "singlet"}, "in_ωB97M-V_eV": {"adiabatic ionisation energy": 8.32, "adiabatic electron affinity": 1.78}}], "thresholds": [{"bond dissociation energy at 0 K": "CoCp(PMe3) → Co(PMe3) + Cp", "eV": {"ωB97M-V": 3.93, "PBE0-D3(BJ)": 3.91, "r²SCAN-D4": 3.99, "B2GP-PLYP-D3(BJ)": 4.17}, "agreement": "They agree on its sign, and span 0.26 eV (7% of ωB97M-V's).", "of_which_eV": {"zero-point": -0.16, "spin–orbit": 0.0}}, {"dissociative ionisation": "e⁻ + CoCp(PMe3) → Co(PMe3)⁺ + Cp + 2 e⁻", "eV": {"ωB97M-V": 9.08, "PBE0-D3(BJ)": 9.05, "r²SCAN-D4": 9.4, "B2GP-PLYP-D3(BJ)": 9.29}, "agreement": "They agree on its sign, and span 0.35 eV (4% of ωB97M-V's).", "of_which_eV": {"zero-point": -0.15, "spin–orbit": 0.0}, "dissociation_energy_of_CoCp(PMe3)⁺_into_these_in_ωB97M-V_eV": 3.28}, {"dissociative ionisation": "e⁻ + CoCp(PMe3) → Co(PMe3) + Cp⁺ + 2 e⁻", "eV": {"ωB97M-V": 12.25, "PBE0-D3(BJ)": 12.15, "r²SCAN-D4": 12.19, "B2GP-PLYP-D3(BJ)": 12.36}, "agreement": "They agree on its sign, and span 0.21 eV (2% of ωB97M-V's).", "of_which_eV": {"zero-point": -0.08, "spin–orbit": 0.0}, "dissociation_energy_of_CoCp(PMe3)⁺_into_these_in_ωB97M-V_eV": 6.45}, {"dissociative attachment": "e⁻ + CoCp(PMe3) → Co(PMe3)⁻ (as loosely held pieces) + Cp", "eV": {"ωB97M-V": 3.69, "PBE0-D3(BJ)": 3.69, "r²SCAN-D4": 3.96, "B2GP-PLYP-D3(BJ)": 4.01}, "agreement": "They agree on its sign, and span 0.32 eV (9% of ωB97M-V's).", "of_which_eV": {"zero-point": -0.2, "spin–orbit": 0.0}, "dissociation_energy_of_CoCp(PMe3)⁻_into_these_in_ωB97M-V_eV": 3.45}, {"dissociative attachment": "e⁻ + CoCp(PMe3) → Co(PMe3) + Cp⁻", "eV": {"ωB97M-V": 2.15, "PBE0-D3(BJ)": 2.17, "r²SCAN-D4": 2.31, "B2GP-PLYP-D3(BJ)": 2.34}, "agreement": "They agree on its sign, and span 0.19 eV (9% of ωB97M-V's).", "of_which_eV": {"zero-point": -0.16, "spin–orbit": 0.0}, "dissociation_energy_of_CoCp(PMe3)⁻_into_these_in_ωB97M-V_eV": 1.91}, {"ion pair": "e⁻ + CoCp(PMe3) → Co(PMe3)⁺ + Cp⁻ + e⁻", "eV": {"ωB97M-V": 7.3, "PBE0-D3(BJ)": 7.32, "r²SCAN-D4": 7.72, "B2GP-PLYP-D3(BJ)": 7.46}, "agreement": "They agree on its sign, and span 0.42 eV (6% of ωB97M-V's).", "of_which_eV": {"zero-point": -0.14, "spin–orbit": 0.0}}]}, {"parts": [{"species": "CoCp", "name": "(cyclopentadienyl)cobalt", "spins": {"CoCp": "triplet", "CoCp⁺": "quartet", "CoCp⁻": "quartet"}, "in_ωB97M-V_eV": {"adiabatic ionisation energy": 6.74, "adiabatic electron affinity": 0.65}}, {"species": "PMe3", "name": "trimethylphosphine", "spins": {"PMe3": "singlet", "PMe3⁺": "doublet"}, "in_ωB97M-V_eV": {"adiabatic ionisation energy": 7.79}, "notes": ["No form of PMe3⁻ was found that holds its electron and lies less than 1 eV above PMe3, in ωB97X-D3(BJ) and without zero-point energy."]}], "thresholds": [{"bond dissociation energy at 0 K": "CoCp(PMe3) → CoCp + PMe3", "eV": {"ωB97M-V": 1.86, "PBE0-D3(BJ)": 2.02, "r²SCAN-D4": 2.3, "B2GP-PLYP-D3(BJ)": 2.15}, "agreement": "They agree on its sign, and span 0.44 eV (24% of ωB97M-V's).", "of_which_eV": {"zero-point": -0.11, "spin–orbit": 0.0}}, {"dissociative ionisation": "e⁻ + CoCp(PMe3) → CoCp⁺ + PMe3 + 2 e⁻", "eV": {"ωB97M-V": 8.59, "PBE0-D3(BJ)": 8.66, "r²SCAN-D4": 9.03, "B2GP-PLYP-D3(BJ)": 9.21}, "agreement": "They agree on its sign, and span 0.62 eV (7% of ωB97M-V's).", "of_which_eV": {"zero-point": -0.05, "spin–orbit": 0.0}, "dissociation_energy_of_CoCp(PMe3)⁺_into_these_in_ωB97M-V_eV": 2.8}, {"dissociative ionisation": "e⁻ + CoCp(PMe3) → CoCp + PMe3⁺ + 2 e⁻", "eV": {"ωB97M-V": 9.65, "PBE0-D3(BJ)": 9.6, "r²SCAN-D4": 9.82, "B2GP-PLYP-D3(BJ)": 9.83}, "agreement": "They agree on its sign, and span 0.23 eV (2% of ωB97M-V's).", "of_which_eV": {"zero-point": -0.12, "spin–orbit": 0.0}, "dissociation_energy_of_CoCp(PMe3)⁺_into_these_in_ωB97M-V_eV": 3.85}, {"dissociative attachment": "e⁻ + CoCp(PMe3) → CoCp⁻ + PMe3", "eV": {"ωB97M-V": 1.21, "PBE0-D3(BJ)": 1.22, "r²SCAN-D4": 1.3, "B2GP-PLYP-D3(BJ)": 1.37}, "agreement": "They agree on its sign, and span 0.16 eV (13% of ωB97M-V's).", "of_which_eV": {"zero-point": -0.16, "spin–orbit": 0.0}, "dissociation_energy_of_CoCp(PMe3)⁻_into_these_in_ωB97M-V_eV": 0.97}, {"ion pair": "e⁻ + CoCp(PMe3) → CoCp⁻ + PMe3⁺ + e⁻", "eV": {"ωB97M-V": 9.0, "PBE0-D3(BJ)": 8.79, "r²SCAN-D4": 8.82, "B2GP-PLYP-D3(BJ)": 9.05}, "agreement": "They agree on its sign, and span 0.26 eV (3% of ωB97M-V's).", "of_which_eV": {"zero-point": -0.18, "spin–orbit": 0.0}}]}], "notes": ["In ωB97M-V the lowest dissociative ionisation here is e⁻ + CoCp(PMe3) → CoCp⁺ + PMe3 + 2 e⁻, at 8.59 eV. It's the lowest in the other methods too.", "In ωB97M-V the lowest dissociative attachment here is e⁻ + CoCp(PMe3) → CoCp⁻ + PMe3, at 1.21 eV. It's the lowest in the other methods too."]}, "structures": [{"species": "CoCp(PMe3)", "spin": "triplet", "⟨S²⟩_in_ωB97M-V": 2.02, "spins_relaxed": ["singlet", "triplet"], "in_ωB97X-D3(BJ)": {"parts": [{"part": "Co", "count": 1, "Hirshfeld_charge_e": 0.02, "Hirshfeld_spin": 1.87}, {"part": "Cp", "count": 1, "distances_Å": {"Co–C": [2.128, 2.164, 2.164, 2.225, 2.225]}, "Hirshfeld_charge_e": -0.24, "Hirshfeld_spin": 0.11}, {"part": "PMe3", "count": 1, "distances_Å": {"Co–P": 2.182}, "Hirshfeld_charge_e": 0.22, "Hirshfeld_spin": 0.03}], "angles_degrees": {"Cp–Co–P": [139]}, "zero_point_energy_eV": 5.429, "atoms_Å": "Co 0.000 0.000 0.000; C -1.904 -0.171 1.014; C -0.965 0.559 1.812; C -0.633 1.754 1.098; C -1.358 1.758 -0.124; C -2.144 0.567 -0.176; H -2.371 -1.119 1.284; H -0.622 0.289 2.811; H 0.042 2.538 1.443; H -1.329 2.542 -0.881; H -2.823 0.280 -0.979; C -0.157 0.304 -3.305; P 0.826 -0.452 -1.969; C 0.910 -2.196 -2.508; C 2.512 0.128 -2.374; H -1.191 -0.066 -3.241; H 0.257 0.071 -4.298; H -0.179 1.393 -3.161; H 1.270 -2.287 -3.544; H 1.585 -2.754 -1.842; H -0.091 -2.645 -2.431; H 2.570 1.214 -2.209; H 3.238 -0.358 -1.705; H 2.781 -0.095 -3.419"}}, {"species": "CoCp(PMe3)⁺", "spin": "quartet", "⟨S²⟩_in_ωB97M-V": 3.76, "spins_relaxed": ["doublet", "quartet"], "electronic_energies_of_other_low_spins_over_this_one_eV": {"doublet": {"ωB97M-V": 0.48, "PBE0-D3(BJ)": 0.52, "r²SCAN-D4": 0.22, "B2GP-PLYP-D3(BJ)": 0.59, "note": "This is a mixture of spins (⟨S²⟩ is 0.94 in ωB97M-V), so the pure doublet's gap may differ much."}}, "starts_relaxed": {"by the learned potential": 52, "by DFT": 6}, "in_ωB97X-D3(BJ)": {"parts": [{"part": "Co", "count": 1, "Hirshfeld_charge_e": 0.34, "Hirshfeld_spin": 2.59}, {"part": "Cp", "count": 1, "distances_Å": {"Co–C": [2.136, 2.137, 2.206, 2.207, 2.256]}, "Hirshfeld_charge_e": 0.15, "Hirshfeld_spin": 0.35}, {"part": "PMe3", "count": 1, "distances_Å": {"Co–P": 2.318}, "Hirshfeld_charge_e": 0.51, "Hirshfeld_spin": 0.06}], "angles_degrees": {"Cp–Co–P": [143]}, "zero_point_energy_eV": 5.458, "atoms_Å": "Co 0.000 0.000 0.000; C -1.525 -0.063 1.494; C -0.588 0.970 1.811; C -0.662 1.956 0.780; C -1.641 1.539 -0.162; C -2.169 0.292 0.270; H -1.734 -0.947 2.098; H 0.043 1.015 2.699; H -0.075 2.875 0.731; H -1.927 2.075 -1.068; H -2.942 -0.288 -0.237; C 0.310 0.771 -3.328; P 1.015 -0.311 -2.061; C 0.843 -1.993 -2.710; C 2.793 0.029 -2.067; H -0.765 0.566 -3.435; H 0.808 0.602 -4.295; H 0.440 1.822 -3.033; H 1.317 -2.067 -3.700; H 1.323 -2.711 -2.029; H -0.222 -2.253 -2.801; H 2.978 1.065 -1.747; H 3.310 -0.651 -1.374; H 3.203 -0.111 -3.079"}}, {"species": "CoCp(PMe3)⁻", "spin": "doublet", "⟨S²⟩_in_ωB97M-V": 0.84, "spins_relaxed": ["doublet", "quartet"], "starts_relaxed": {"by the learned potential": 48, "by DFT": 5}, "in_ωB97X-D3(BJ)": {"parts": [{"part": "Co", "count": 1, "Hirshfeld_charge_e": -0.2, "Hirshfeld_spin": 1.15}, {"part": "Cp", "count": 1, "distances_Å": {"Co–C": [2.139, 2.216, 2.217, 2.368, 2.368]}, "Hirshfeld_charge_e": -0.56, "Hirshfeld_spin": 0.01}, {"part": "PMe3", "count": 1, "distances_Å": {"Co–P": 2.02}, "Hirshfeld_charge_e": -0.25, "Hirshfeld_spin": -0.15}], "angles_degrees": {"Cp–Co–P": [157]}, "zero_point_energy_eV": 5.341, "atoms_Å": "Co 0.000 0.000 0.000; C 0.205 -0.023 2.207; C -0.927 0.741 1.780; C -1.861 -0.171 1.192; C -1.320 -1.485 1.288; C -0.047 -1.394 1.914; H 1.092 0.366 2.711; H -1.079 1.811 1.933; H -2.840 0.085 0.783; H -1.790 -2.400 0.921; H 0.633 -2.226 2.107; C 0.127 0.212 -3.387; P 0.909 -0.300 -1.779; C 1.269 -2.061 -2.264; C 2.604 0.376 -2.144; H -0.871 -0.251 -3.454; H 0.725 -0.078 -4.270; H -0.010 1.304 -3.380; H 1.769 -2.151 -3.245; H 1.905 -2.514 -1.487; H 0.320 -2.619 -2.285; H 2.565 1.474 -2.089; H 3.296 0.025 -1.363; H 2.986 0.071 -3.136"}}], "notes_on_the_results": {"doubts": ["In the reference determinant of B2GP-PLYP-D3(BJ), CoCp(PMe3)⁻ is a mixture of spins (⟨S²⟩ is 1.77, against 0.75 for a pure doublet), which makes B2GP-PLYP-D3(BJ) less sure.", "In B2GP-PLYP-D3(BJ), CoCp(PMe3)⁻ slid away from the electronic state that it started in.", "The methods disagree on the spin of Co(PMe3): the quartet is lower in PBE0-D3(BJ), by up to 0.02 eV. The relaxed Co(PMe3) is taken as the doublet in every method.", "In ωB97M-V, Co(PMe3) is a mixture of spins (⟨S²⟩ is 1.55, against 0.75 for a pure doublet), and no energy is corrected for that.", "In r²SCAN-D4 the first search's form of Co(PMe3)⁻ is lower than the one given, by up to 0.22 eV.", "CoCp⁻ keeps 1 imaginary mode, of up to 175i cm⁻¹, which pushing the atoms that way didn't remove.", "CoCp(PMe3)⁻ holds its electron so weakly that more diffuse functions might bind it markedly more."]}, "run_times": ["ωB97X-D3(BJ) relaxations of a neutral species, with its vibrations, and its single points in four functionals and with spin–orbit coupling, and its ions at that structure, its Hartree–Fock orbitals and its dipole in small fields, in PySCF (24 atoms): 2,203 s on 16 vCPUs (AMD EPYC).", "search over the ions' shapes, conformers and spins, with the learned potential OrbMol-v2, 5 runs (10 to 24 atoms): 27 to 232 s each on 4 vCPUs (AMD EPYC).", "ωB97X-D3(BJ) relaxations of a cation, with its vibrations, and its single points in four functionals and with spin–orbit coupling, in PySCF (24 atoms): 2,128 s on 16 vCPUs (Intel Xeon).", "ωB97X-D3(BJ) relaxations of an anion, with its vibrations, and its single points in four functionals and with spin–orbit coupling, in PySCF, 2 runs (14 to 24 atoms): 661 to 3,491 s each on 16 vCPUs (AMD EPYC).", "search over shapes, conformers and spins, with the learned potential OrbMol-v2 (14 atoms): 53 s on 4 vCPUs (AMD EPYC).", "ωB97X-D3(BJ) relaxations of a neutral species, with its vibrations, and its single points in four functionals and with spin–orbit coupling, and its ions at that structure, its Hartree–Fock orbitals and its dipole in small fields, in PySCF, 2 runs (11 to 14 atoms): 1,319 to 3,875 s each on 8 vCPUs (Intel Xeon).", "ωB97X-D3(BJ) relaxations of a cation, with its vibrations, and its single points in four functionals and with spin–orbit coupling, in PySCF, 2 runs (11 to 14 atoms): 519 to 2,150 s each on 8 vCPUs (AMD EPYC, Intel Xeon).", "ωB97X-D3(BJ) relaxations of an anion, with its vibrations, and its single points in four functionals and with spin–orbit coupling, in PySCF, 2 runs (11 to 14 atoms): 1,190 to 4,052 s each on 8 vCPUs (AMD EPYC, Intel Xeon).", "ωB97X-D3(BJ) relaxations of a neutral species, with its vibrations, and its single points in four functionals and with spin–orbit coupling, and its ions at that structure, its Hartree–Fock orbitals and its dipole in small fields, in PySCF, 2 runs (10 to 13 atoms): 248 to 519 s each on 4 vCPUs (AMD EPYC).", "ωB97X-D3(BJ) relaxations of a cation, with its vibrations, and its single points in four functionals and with spin–orbit coupling, in PySCF, 2 runs (10 to 13 atoms): 298 to 537 s each on 4 vCPUs (AMD EPYC).", "ωB97X-D3(BJ) relaxations of an anion, with its vibrations, and its single points in four functionals and with spin–orbit coupling, in PySCF (10 atoms): 441 s on 4 vCPUs (AMD EPYC).", "ωB97X-D3(BJ) relaxations of an anion, in PySCF (13 atoms): 48 s on 4 vCPUs (AMD EPYC)."]}